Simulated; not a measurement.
{"formula": "BaRh3BAs", "space_group": "Cmcm", "property": "Bader charges", "method": {"name": "r²SCAN, with Bader's analysis of the density", "program": "our DFT code", "known_error": "In our tests on over 100 crystals, our DFT code's and VASP's mean charges of an element differed by 0.01 e in the median, and by about 0.3 e at most, in perchlorates, where our DFT code's match a calculation with all the electrons."}, "notes": ["Sites are numbered by element in the order of the structure's list, and are given only where an element's atoms differ by 0.05 e or more.", "A Bader charge is not an oxidation state: in a salt it's usually smaller, and in an alloy it also counts how the atoms share the space.", "Our own script averages the atoms' charges, and gives any maximum of the density on a bond between two like atoms of a non-metal or metalloid to those atoms.", "Electrons between the atoms, as in an electride, count as an atom's unless the density has a maximum there."], "values": {"mean_charges_e": {"Ba": 1.21, "Rh": -0.38, "B": 0.12, "As": -0.2}, "charges_of_unlike_sites_e": {"Rh1": -0.62, "Rh2": -0.26}, "mean_basin_volumes_Å3": {"Ba": 23.3, "Rh": 19.2, "B": 7.7, "As": 18.4}}, "structure": {"cell": {"a": 5.848, "b": 12.547, "c": 5.83}, "sites": [["Ba", "4c", 0, 0.2491, 0.25], ["Rh", "4c", 0, 0.6995, 0.25], ["Rh", "8e", 0.2572, 0, 0], ["B", "4c", 0, 0.538, 0.25], ["As", "4c", 0, 0.8941, 0.25]], "relaxed_in": "r²SCAN", "starting_structure": "a calculated one from the Alexandria database"}, "ground_state": {"method": "r²SCAN", "program": "our DFT code", "energy_above_hull_meV_per_atom": 82, "magnetic_order": "none"}, "run_times": {"this_property": ["Our DFT code, r²SCAN single point with Bader charges (12 atoms, 432 k-points): 32 s on 16 vCPUs (Intel Xeon)."]}}